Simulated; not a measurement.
{"material": "amorphous B₅₃Si₄₇ oxide", "nominal_atomic_percent": {"B": 19.38, "O": 63.44, "Si": 17.18}, "how_its_cells_were_made": "The learned potential PET-MAD-S 1.6 cooled 6 melts of about 101 atoms (starting temperature 4000 to 4500 K) at 110 to 120 K/ps, with its pressure corrected to DFT's, to 45% of their starting temperature, and then to 300 K in a few ps. VASP, in r²SCAN+rVV10 without spin, then relaxed each glass's atoms and volume at 0 K. Springs kept the hot anions from pairing. So fast a quench leaves more disorder than a real glass has, and the composition may really crystallise or unmix.", "caution": "Some of these results are doubtful; see the notes after them.", "cells": 6, "density": {"method": "The volume that VASP's r²SCAN+rVV10 gave after the learned potential's quench.", "known_error": "It was 4% from the measured density (root mean square) in 45 oxide glasses and dense films.", "g_per_cm3": 2.04}, "thermal_conductivity": {"method": "Calculated by the harmonic theory of Allen and Feldman, in r²SCAN+rVV10 without spin, by our plane-wave PAW DFT code. That relaxed each cell's atoms again at its volume, to 0.003 eV/Å, and found its force constants by perturbation theory, at 500 eV and Γ. They were interpolated to 4×4×4 wavevectors, with the long-ranged forces of the Born charges. A mode's diffusivity sums its couplings to the others by the heat flux, and we gave that sum's delta function a Gaussian's standard deviation of 1.7 to 1.9 meV, which is four spacings of the lower half of the modes. The modes have Bose–Einstein statistics, and the structure is frozen at every temperature. Anharmonicity, the long free paths of sound waves, any electrons' heat and a film's interfaces are left out.", "known_error": "It usually reads low, and it failed its check on films. For about 55 bulk oxide glasses at room temperature, it gave a median 0.8 of the measured value, and 0.65 to 1.1 for eight in ten. About a quarter of those were measured as diffusivities, which we multiplied by our own heat capacities. For 19 oxide and nitride films the median was 0.8 too, but that range was 0.5 to 1.6, and it predicted the changes between one laboratory's films no better than assuming none. In–Zn and In–Ga–Zn oxides read 0.45 to 0.75, and no oxide of Hf or Zr could be checked. Other temperatures are nearly unchecked, and the cold values can be much lower still, as Si₃N₄'s was at 100 K.", "numerical_tests": "In tests on three to fourteen oxide cells each, other k-points, a higher cutoff or HSE06 moved the value at 300 K by under 2%. Twice the atoms moved Al₂O₃'s by 2%, and SiO₂'s by −1 ± 8%. VASP's force constants, with our own sum, agreed within 3% in two cells.", "cautions": ["Some of these results are doubtful; see the notes after them."], "at_300_k_w_per_m_k": 0.684, "its_standard_error_over_the_cells": 0.02, "by_cell_at_300_k_w_per_m_k": {"1": 0.615, "2": 0.639, "3": 0.758, "4": 0.725, "5": 0.687, "6": 0.678}, "thermal_diffusivity_at_300_k_mm2_per_s": 0.421, "by_temperature_w_per_m_k": {"100 K": 0.348, "150 K": 0.468, "200 K": 0.559, "250 K": 0.628, "300 K": 0.684, "400 K": 0.766, "500 K": 0.823, "600 K": 0.863}, "notes_on_the_results": {"cautions": ["In cells 3 and 6, some interpolated modes away from Γ are imaginary, and are left out."]}}, "minimum_thermal_conductivity": {"method": "Cahill and Pohl's formula, for comparison, with the speeds of sound from Voigt's averages of VASP's r²SCAN+rVV10 elastic constants. For those a learned potential proposed how the ions follow a strain.", "known_error": "For about 75 oxides and nitrides, the value at 300 K was a median 1.0 times the measured one, and 0.7 to 1.6 for eight in ten. Such cells' Young's moduli average about a fifth under the measured ones, so the speeds are probably a tenth low.", "longitudinal_and_transverse_speeds_km_per_s": [4.63, 2.72], "at_300_k_w_per_m_k": 0.88, "at_high_temperature_w_per_m_k": 0.97}, "thermodynamics": {"method": "Our harmonic sums over the same r²SCAN+rVV10 modes of our DFT code, at constant volume.", "known_error": "They weren't checked against measurements. They leave out anharmonicity, expansion, the glass transition and the configurational entropy.", "heat_capacity_j_per_g_k": {"100 K": 0.302, "150 K": 0.451, "200 K": 0.582, "250 K": 0.698, "300 K": 0.798, "400 K": 0.96, "500 K": 1.08, "600 K": 1.16}, "vibrational_entropy_at_300_k_j_per_k_and_mole_of_atoms": 13.9, "zero_point_energy_mev_per_atom": 118.0}, "vibrations": {"method": "Our sums over the same harmonic r²SCAN+rVV10 modes and Allen–Feldman diffusivities of our DFT code, with the cells pooled. A participation ratio is 1 where all atoms share a mode's energy equally.", "known_error": "They weren't checked against measurements. In four cells of various glasses, VASP's wavenumbers agreed within about 5 cm⁻¹ (root mean square). So small a cell describes the lowest band poorly, and overstates a localised mode's participation ratio.", "columns": ["per cent of the modes", "their mean diffusivity in mm²/s", "per cent of the conductivity at 300 K", "their mean participation ratio at Γ", "per cent of the infrared intensity at Γ, by the Born charges of every cell"], "by_wavenumber_per_cm": {"0 to 100": [8.0, 0.707, 24.3, 0.42, 0.0], "100 to 200": [10.5, 0.534, 23.3, 0.4, 0.1], "200 to 300": [9.2, 0.454, 16.2, 0.4, 0.4], "300 to 400": [9.8, 0.397, 13.5, 0.42, 1.8], "400 to 500": [9.2, 0.323, 9.0, 0.41, 5.0], "500 to 600": [6.2, 0.24, 3.8, 0.34, 2.5], "600 to 700": [8.1, 0.227, 3.7, 0.24, 3.6], "700 to 800": [6.0, 0.29, 2.9, 0.31, 2.5], "800 to 900": [4.6, 0.184, 1.1, 0.24, 3.8], "900 to 1000": [4.8, 0.119, 0.6, 0.19, 6.9], "1000 to 1100": [4.7, 0.131, 0.4, 0.14, 13.6], "1100 to 1200": [5.1, 0.161, 0.4, 0.14, 14.4], "1200 to 1300": [2.8, 0.096, 0.1, 0.09, 10.1], "1300 to 1400": [5.7, 0.262, 0.4, 0.15, 22.4], "1400 to 1500": [4.3, 0.355, 0.3, 0.17, 11.1], "1500 to 1600": [0.8, 0.212, 0.0, 0.09, 1.3], "1600 to 1700": [0.1, 0.091, 0.0, 0.03, 0.3], "2000 to 2100": [0.1, 0.01, 0.0, 0.02, 0.3]}}, "dielectric_response": {"method": "Perturbation theory in r²SCAN+rVV10 by our DFT code, on a shifted 2×2×2 mesh, with the ions' part from the harmonic modes at Γ. One soft mode can dominate that part in a cell, so these are medians over every cell.", "known_error": "These weren't themselves checked against measurements. In 356 oxide cells both constants were a median 2% above those of a method in VASP, whose static constant erred by about 25% against measured oxides. That one was 1.6 to 1.8 times too high for five of nine films with much La or Zr, and only 0.4 to 0.6 of the four highest measured constants, those of Nb₂O₅, SrTa₂O₆, LaLuO₃ and a bismuth borate.", "electronic_dielectric_constant": 2.13, "static_dielectric_constant": 3.55, "mean_born_charges_e": {"B": 2.18, "O": -1.55, "Si": 3.25}}, "notes_on_the_results": {"caution": ["In these cells, as last relaxed in r²SCAN+rVV10 by our DFT code, boron has only two neighbours within 2 Å at 2 of 118 sites. The learned potential's fast quench often leaves such atoms, which a real glass needn't have. In r²SCAN+rVV10, cells with them typically have a harmonic mode at 1,800 to 2,100 cm⁻¹, which cells without them lack."]}, "run_times": ["r²SCAN+rVV10 relaxation, perturbation theory with a field and Allen–Feldman sums in our DFT code, 6 runs (96 to 104 atoms): 292 to 473 s each on 16 vCPUs (AMD EPYC)."]}